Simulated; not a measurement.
{"formula": "Ag2GaSn", "space_group": "P2_1/m", "property": "electric field gradients and quadrupole couplings", "method": {"name": "r²SCAN", "program": "dft", "known_error": "In our tests on 74 crystals, 83 quadrupole couplings of various elements lay typically 10% from the measured ones, and within 25% four times in five, though small ones can be far off."}, "notes": ["The gradients are for atoms at rest. Vzz is the tensor's principal value of largest size. A coupling is the size of eQVzz/h, for the isotope's tabulated quadrupole moment Q (Stone, IAEA, INDC(NDS)-0833, 2021).", "Spin–orbit coupling is left out, which can move the gradients at and beside Sn. In our tests it moved some heavy elements' by next to nothing, and Bi's in Bi₂Se₃ by over half.", "The remaining notes are on the crystal's structure and ground state.", "r²SCAN puts grey tin, the reference for Sn, about 0.1 eV per atom too far below white tin, the metal (against the real difference in Mehl et al., arXiv:2010.07168). So a metal's formation energy can be about 0.1 eV too high for each Sn atom, as our fit to measured intermetallics also finds, with a wide scatter. That changes its energy above the hull only where elemental Sn is a competing phase."], "caution": "Some of these results are doubtful; see the notes after them.", "values": {"sites": {"Ag": {"Vzz_1e21_V_per_m2": 5.32, "asymmetry": 0.56}, "Ga": {"Vzz_1e21_V_per_m2": -7.67, "asymmetry": 0.75, "Vzz_axis": "at 31° to its shortest bond (to Ag)", "isotope": "69Ga", "quadrupole_coupling_size_MHz": 31.7, "highest_NQR_line_MHz": 17.3}, "Sn": {"Vzz_1e21_V_per_m2": -8.95, "asymmetry": 0.14}}}, "structure": {"cell": {"a": 4.516, "b": 5.581, "c": 6.682, "beta": 105.65}, "sites": [["Ag", "4f", 0.221, 0.0012, 0.2156], ["Ga", "2e", 0.6681, 0.25, 0.1114], ["Sn", "2e", 0.2028, 0.25, 0.6018]], "relaxed_in": "r²SCAN", "starting_structure": "a calculated one from the Alexandria database"}, "ground_state": {"method": "r²SCAN", "program": "dft", "energy_above_hull_meV_per_atom": 95, "magnetic_order": "none"}, "notes_on_the_results": {"notes": ["By Löwdin's projections, Ga's p orbital along the axis of Vzz holds 0.93 electrons, and the two across it 0.66 each on average. These counts move charge from anions to cations, so they compare only between sites with like neighbours, and to about 0.03 electron. In our tests such counts followed large changes of a gradient, but not always those of about 10%.", "At Ag and Sn, a coarser mesh of k-points may change the gradient by up to a quarter, or by 0.04 × 10²¹ V/m² where it is small."]}, "run_times": {"this_property": ["r²SCAN single point with electric field gradients, 2 runs (8 atoms): 16 s (1,120 k-points) and 32 s (2,340 k-points) on 16 vCPUs.", "r²SCAN single point (8 atoms, 528 k-points): 15 s on 16 vCPUs (AMD EPYC).", "Together these used 17 vCPU-minutes."]}}